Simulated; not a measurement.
{"formula": "Y5ZnIn4", "space_group": "P4/mmm", "property": "magnetic ground state among collinear orders", "method": {"name": "r²SCAN", "program": "dft", "known_error": "On metals with no moment on V to Ni or in an f shell in our tests, it told rightly whether a magnet has a net moment or is an antiferromagnet in 4 of 7, gave moments to 7 of 18 that have no magnetic order, and made weak magnets' moments several times too large. Its competing phases and elements may have used any of our builds. Put on one zero, their energies agreed within 0.13 meV per atom in nine of ten, but about one magnetic run in fifty ended in another state."}, "notes": ["The moments are spins alone, and a site's is that within a sphere whose radius is about 0.4 of its atom's shortest bond.", "A label such as Y1 counts that element's sites, in the structure's order."], "caution": "Some of these results are doubtful; see the notes after them.", "structure": {"cell": {"a": 3.595, "c": 19.86}, "sites": [["Y", "1a", 0, 0, 0], ["Y", "2g", 0, 0, 0.208], ["Y", "2g", 0, 0, 0.413], ["Zn", "1d", 0.5, 0.5, 0.5], ["In", "2h", 0.5, 0.5, 0.1044], ["In", "2h", 0.5, 0.5, 0.3121]], "relaxed_in": "r²SCAN", "starting_structure": "a calculated one from the Alexandria database"}, "values": {"magnetic_order": "antiferromagnetic", "kind_of_order_is_decided_in_this_method": false, "net_moment_μB_per_formula_unit": 0.0, "site_moments_μB": {"Y1": [0.17, -0.17], "Y2": [0.16, -0.16], "Y3": [0.09, -0.09]}, "list_of_orders": [{"order": "the ground state's order (spins opposed in all of the Y1–Y2 pairs at 4.13 Å and all of the Y2–Y2 pairs at 11.60 Å)", "energy_meV_per_magnetic_atom": -1.8}, {"order": "parallel spins on Y1 with Y2 opposed (0.2 μB on only 1/3 of the Y)", "energy_meV_per_magnetic_atom": 0}, {"order": "no moments", "energy_meV_per_magnetic_atom": 2.5}]}, "ground_state": {"method": "r²SCAN", "program": "dft", "energy_above_hull_meV_per_atom": 24}, "notes_on_the_results": {"notes": ["By their coarse meshes of k-points, the list's energies can be several meV off.", "The magnetic order is undecided, since the lowest states are too close to rank with confidence. The values are for one of them. Spins are opposed in all of the Y3–Y3 pairs at 3.46 Å and in none of the Y1–Y1 pairs at 3.59 Å. The spins form alternating (001) layers, 3.5 to 4.1 Å apart. DFT often gives a metal weak moments that the real one lacks, so this one's may not be real.", "This is the lowest state found from seven collinear starts. The list's distances and energies, per Y, are from rougher runs with fewer k-points, on the structure relaxed from parallel spins. With the full k-points, and relaxed only where that promised a gain, this state lies 1.7 meV per Y below the state whose large Y spins are parallel. Relaxing this order promised next to no gain, so its structure is the one to which the parallel start relaxed."]}}